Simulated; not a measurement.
{"formula": "ZrTiSe3", "space_group": "C2/m", "property": "magnetocrystalline anisotropy and orbital moments", "method": {"name": "r²SCAN with spin–orbit coupling, in the projected form, by second variation, summed by tetrahedra", "program": "dft", "known_error": "On 20 ferromagnetic metals in our tests, given their measured structures and orders, it had the measured easy direction for 16 and the anisotropy constant within a factor of two for 10, but another order can reverse its sign. r²SCAN has no unique form for spins that can tilt. On 60 random magnets with small cells, in the DFT code but with smearing, older PAW data and coarser k-meshes, the spin–orbit part in its multicollinear form, which we trust less, differed from the projected form's by a median of 21%, and had the other sign for 6. In the projected form, second variation came within 10% of self-consistent runs for 56 of the 58 of those that had both."}, "notes": ["The anisotropy is for 0 K, and includes the dipolar energy. We haven't tested the orbital moments against measurements.", "The remaining notes are on the crystal's structure and ground state.", "Without a U, r²SCAN can turn an insulating sulfide or selenide with moments into a metal, as r²SCAN did GaV₄S₈ in our tests, though most such metals had no gap in HSE06 either.", "r²SCAN can give a metal moments that are too large, or that the real one lacks, and can choose the wrong order."], "values": {"anisotropy_constant_MJ_per_m3": 0.019, "anisotropy_energy_meV_per_magnetic_atom": 0.013, "easy_axis": "b", "hard_axis": "[1 0 0.17]", "direction_is_clear_of_the_k_point_error": false, "orbital_moments_μB": {"spins along b": {"Ti": -0.022}, "spins along [0.19 0 1]": {"Ti": -0.021}}}, "structure": {"cell": {"a": 6.501, "b": 11.341, "c": 6.45, "beta": 110}, "sites": [["Zr", "4g", 0, 0.1634, 0], ["Ti", "4h", 0, 0.3326, 0.5], ["Se", "4i", 0.2615, 0, 0.2549], ["Se", "8j", 0.2476, 0.1646, 0.7416]], "relaxed_in": "r²SCAN", "starting_structure": "a calculated one from the Alexandria database"}, "ground_state": {"method": "r²SCAN", "program": "dft", "energy_above_hull_meV_per_atom": 70, "magnetic_order": "antiferromagnetic"}, "notes_on_the_results": {"notes": ["In the calculated order, spins are opposed in all of the Ti–Ti pairs at 3.75 Å and in all at 3.80 Å. The real crystal's pattern can be another.", "Spin–orbit coupling is added to the collinear state by second variation. In r²SCAN the spin moments within atomic spheres are Ti ±0.90 μB.", "The easiest direction comes out as b. Spins along [0.19 0 1] cost 0.0135 meV per magnetic atom more, and along [1 0 0.17], the hardest, 0.0182. The barrier between the first two is K = 0.0193 MJ/m³, to within about 0.0301 from the k-points and how they are summed. K is too near its error, so which direction is easier isn't settled.", "In meV per magnetic atom, the energy along [0.19 0 1] less that along b is made of +0.0163 from spin–orbit coupling in second variation with smearing, −0.0011 from removing the smearing and −0.0017 from the dipolar fields between the atoms (without a sample's shape). Half the change in each element's spin–orbit energy is Zr −0.0061, Ti −0.0100, Se +0.0317. That splits what two elements cause together equally between them, and would add up to the first part if second order were exact.", "Orbital moments are means over a site's atoms, projected on orthogonalised (Löwdin) atomic orbitals, in second variation, and positive where parallel to the atom's spin.", "The dipolar part is summed over the spin density of the run without spin–orbit coupling. It leaves out each atom's field on itself, taking an atom to be all the points that lie nearest to it. With touching spheres as the atoms, it would be −0.0021 meV per magnetic atom, in place of −0.0017.", "In its projected form, r²SCAN sees the spin density only along the direction that is being tested, so a tilt of the spins away from that direction has no exchange field.", "The finest k-mesh has 1,536 points. The directions' energies are summed on it by tetrahedra, which have no smearing but converge more slowly with the k-mesh. The density, the spin and orbital moments and the elements' shares have a Gaussian smearing of 0.1 eV. The PAW data and the cutoff, of 495 eV, are the defaults of the DFT code."]}, "run_times": {"this_property": ["r²SCAN single point (10 atoms, 192 k-points, spin-polarised): 31 s on 8 vCPUs (Intel Xeon).", "NumPy and SciPy, dipolar sum over the spin density: 4 s on 8 vCPUs (Intel Xeon).", "r²SCAN single point with force-theorem magnetic anisotropy, continued from the converged state (10 atoms, 192 k-points, 1,536-point k-mesh for the non-self-consistent bands, spin-polarised): 4.9 min on 8 vCPUs (Intel Xeon).", "Together these used 44 vCPU-minutes."]}}